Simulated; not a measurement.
{"formula": "Rb2NaPaSe4", "space_group": "P2/m", "property": "orbital make-up of the electronic states", "method": {"name": "r²SCAN+rVV10, with Löwdin's projections of the states", "program": "our DFT code", "known_error": "In our tests on 61 crystals, our DFT code and VASP agreed within 0.05 eV on a centre and 1 point on a share nine times in ten, but another choice of orbitals often changes a share by 10 to 60% of itself, and typically moves a centre by 0.1 eV, or by 0.3 for an early metal's d and 0.7 for a metal's p."}, "notes": ["Our DFT code projects the states on free atoms' orbitals, made orthogonal by Löwdin's method, and our own script averages over energy, so counts and shares are approximate.", "A shell's centre is the mean energy of the middle 80% of its filled states, over all its element's atoms, and its marks are the means around their 10% and 90% points. Its count includes its share of the bonds, so a formally empty shell has one too.", "Energies are from the valence-band top, and states are counted down to −12 eV, or −17 for Rb 4p, Pa 6d and Se 4p. A shell may have gaps between its marks, so its centre is a mean and needn't be a level. Weight in a distant band can pull a mark far out, and the centre too.", "In reality the 5f states of Pa are much changed by spin–orbit coupling and by correlation, which are left out, so their figures are only a rough guide.", "The shares of the highest filled and the lowest empty state are means over any states that are degenerate with them. Those within 0.3 eV can differ, since a flatter band nearby can outweigh that state.", "The rest of the states lies in shells that aren't named, such as most elements' outer s, or in no orbital, as between the atoms. Most metals' empty p shells aren't projected on, so their neighbours' counts and shares take in part of that weight.", "The d shell of Pa is wide enough to take in part of the neighbours' states, so its weight in the filled states can be too high.", "These states are calculated without spin–orbit coupling, which would split Rb 4p and Se 4p.", "The remaining notes are on the crystal's structure and ground state.", "Few compounds of Pa have been made, so a missing competing phase is likelier than usual.", "The gap in r²SCAN+rVV10 is typically 20 to 30% too narrow, by our tests.", "With spin–orbit coupling a gap in r²SCAN+rVV10 is usually too narrow, so it needn't be nearer the real one than the gap without."], "values": {"filled_shells": {"Rb 4p": {"electrons_per_atom": 6.0, "centre_eV": -10.59, "lower_mark_eV": -11.3, "upper_mark_eV": -10.0}, "Pa 6d": {"electrons_per_atom": 2.7, "centre_eV": null, "lower_mark_eV": null, "upper_mark_eV": -1.2}, "Pa 5f": {"electrons_per_atom": 1.7, "centre_eV": -0.94, "lower_mark_eV": -2.3, "upper_mark_eV": -0.4}, "Se 4p": {"electrons_per_atom": 4.7, "centre_eV": -1.4, "lower_mark_eV": -2.7, "upper_mark_eV": -0.4}}, "shares_within_0.3_eV_of_the_valence_band_top_percent": {"Se 4p": 92, "Pa 5f": 5, "Pa 6d": 1, "the rest": 2}, "shares_within_0.3_eV_of_the_conduction_band_bottom_percent": {"Pa 5f": 95, "Se 4p": 2, "Pa 6d": 2, "the rest": 1}, "shares_of_the_highest_filled_state_percent": {"Se 4p": 97, "Pa 6d": 1, "the rest": 3}, "shares_of_the_lowest_empty_state_percent": {"Pa 5f": 97, "Se 4p": 1, "the rest": 2}}, "structure": {"cell": {"a": 7.352, "b": 4.318, "c": 8.166, "beta": 107.24}, "sites": [["Rb", "1a", 0, 0, 0], ["Rb", "1e", 0.5, 0.5, 0], ["Na", "1f", 0, 0.5, 0.5], ["Pa", "1g", 0.5, 0, 0.5], ["Se", "2m", 0.264, 0, 0.6967], ["Se", "2n", 0.2855, 0.5, 0.3057]], "relaxed_in": "r²SCAN+rVV10", "starting_structure": "a calculated one from the Alexandria database"}, "ground_state": {"method": "r²SCAN+rVV10", "program": "our DFT code", "energy_above_hull_meV_per_atom": 19, "magnetic_order": "none"}, "notes_on_the_results": {"notes": ["Part of Pa 6d lies far down, among the s bands, which pull its lower mark down to −11.8 eV, and can pull its centre too, which comes out at −3.47 eV, so neither is given as a value.", "The highest energy at which Rb 4p holds most of the states is −9.75 eV, and the next band begins 6.50 eV above that."]}, "run_times": {"this_property": ["Our DFT code, r²SCAN+rVV10 single point with density of states (8 atoms, 96 k-points, 728-point k-mesh for the density of states): 32 s on 16 vCPUs (Intel Xeon)."]}}